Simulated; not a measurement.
{"formula": "NaMnO4", "space_group": "P2_1/c", "property": "electric field gradients and quadrupole couplings", "method": {"name": "r²SCAN", "program": "dft", "known_error": "In our tests on 74 crystals, 83 quadrupole couplings of various elements lay typically 10% from the measured ones, and within 25% four times in five, though small ones can be far off."}, "notes": ["The gradients are for atoms at rest. Vzz is the tensor's principal value of largest size. A coupling is the size of eQVzz/h, for the isotope's tabulated quadrupole moment Q (Stone, IAEA, INDC(NDS)-0833, 2021). A site's number counts its element's sites in the structure's order.", "The remaining notes are on the crystal's structure and ground state.", "The gap in r²SCAN is typically 20 to 30% too narrow, by our tests."], "structure": {"cell": {"a": 5.683, "b": 8.348, "c": 8.902, "beta": 127.5}, "sites": [["Na", "4e", 0.0961, 0.0357, 0.3437], ["Mn", "4e", 0.4035, 0.6874, 0.6588], ["O", "4e", 0.2107, 0.6517, 0.0914], ["O", "4e", 0.2411, 0.5613, 0.4909], ["O", "4e", 0.2764, 0.2246, 0.7843], ["O", "4e", 0.4373, 0.6159, 0.8379]], "relaxed_in": "r²SCAN", "starting_structure": "a calculated one from the Materials Cloud three-dimensional crystals database, as copied in the data set Massive Atomic Diversity"}, "values": {"sites": {"Na": {"Vzz_1e21_V_per_m2": 0.55, "asymmetry": 0.27, "Vzz_axis": "at 84° to its shortest bond (to O)", "isotope": "23Na", "quadrupole_coupling_size_MHz": 1.38, "highest_NQR_line_MHz": 0.699}, "Mn": {"Vzz_1e21_V_per_m2": 0.66, "asymmetry": 0.53, "isotope": "55Mn", "quadrupole_coupling_size_MHz": 5.24, "highest_NQR_line_MHz": 1.5}, "O1": {"Vzz_1e21_V_per_m2": 5.25, "asymmetry": 0.17, "isotope": "17O", "quadrupole_coupling_size_MHz": 3.25, "highest_NQR_line_MHz": 0.969}, "O2": {"Vzz_1e21_V_per_m2": 4.59, "asymmetry": 0.11, "isotope": "17O", "quadrupole_coupling_size_MHz": 2.84, "highest_NQR_line_MHz": 0.85}, "O3": {"Vzz_1e21_V_per_m2": 5.12, "asymmetry": 0.23, "isotope": "17O", "quadrupole_coupling_size_MHz": 3.17, "highest_NQR_line_MHz": 0.941}, "O4": {"Vzz_1e21_V_per_m2": 5.46, "asymmetry": 0.27, "isotope": "17O", "quadrupole_coupling_size_MHz": 3.38, "highest_NQR_line_MHz": 1.0}}}, "ground_state": {"method": "r²SCAN", "program": "dft", "energy_above_hull_meV_per_atom": 62, "magnetic_order": "none"}, "run_times": {"this_property": ["r²SCAN single point with electric field gradients (24 atoms, 120 k-points): 14 s on 16 vCPUs (AMD EPYC)."]}}